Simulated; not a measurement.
{"formula": "SrAl2S4", "space_group": "Fddd", "property": "doping limits", "method": {"name": "r²SCAN supercells of the charged native defects, at one k-point, corrected for their size, and set against HSE06's band edges", "program": "VASP 6.6.1, with our DFT code for the band edges and the permittivity, and pydefect 0.10.1 for the correction", "known_error": "Where two crystals' limits differed by 0.75 eV or more, the one with the lower value had reached the higher measured carrier density in 26 of 26 p-type pairs, mostly against three oxides, and 36 of 47 n-type ones, and in wide gaps the limits can be too hopeful by 0.7 eV or more."}, "notes": ["The limits are from vacancies of Sr, Al and S; interstitial Sr, Al and S; the antisites S on Sr, S on Al, Sr on S, Al on S and Al on Sr. Of the sites of S, only three were calculated. Net charges are in brackets, with any spin. With its electrons paired, each is taken at its usual charges, or, if it has none, at growing charges of both signs, up to one that is too great for it, and beyond 4 only as far as its ions' full charges lead. Unpaired electrons are tried where one of those states has a level for them. A listed state needn't be the defect's stable one anywhere in the gap, and at a high charge may include carriers that the host traps beside it. The supercell has 56 atoms, and its images lie 11.9 Å apart. There, at one mean-value k-point, away from Γ, VASP relaxed 140 defect structures with PBEsol, and then, with r²SCAN, each defect's best at each charge that it held. A relaxation stops, often at its first step in the second functional, once it is predicted to gain under 4 meV more in the first or 8 meV in the second, and that gain is counted. One that runs out of steps may have up to 50 meV left. The size correction (after Kumagai and Oba) uses a static permittivity of 7.4 to 8.2 by axis.", "A limit is the Fermi level at which the first of these native defects costs nothing, and says nothing of whether a dopant dissolves or is shallow.", "The remaining notes are on the crystal's structure and ground state.", "The gap in r²SCAN is typically 20 to 30% too narrow, by our tests."], "caution": "Some of these results are doubtful; see the notes after them.", "structure": {"origin_choice": 2, "cell": {"a": 12.174, "b": 20.55, "c": 21.04}, "sites": [["Sr", "8a", 0.125, 0.125, 0.125], ["Sr", "8b", 0.125, 0.125, 0.625], ["Sr", "16g", 0.125, 0.125, 0.3736], ["Al", "32h", 0.084, 0.303, 0.2499], ["Al", "32h", 0.1219, 0.2627, 0.7504], ["S", "32h", 0.0007, 0, 0.9189], ["S", "32h", 0.0009, 0.2503, 0.6693], ["S", "32h", 0.0097, 0.3459, 0.4992], ["S", "32h", 0.014, 0.0747, 0.7507]], "relaxed_in": "r²SCAN", "starting_structure": "a calculated one from the Materials Project"}, "values": {"host_band_gap_eV": 4.81, "p_type_limit_above_valence_band_eV": null, "n_type_limit_below_conduction_band_eV": 0.71, "growth_for_these_limits": "the best for each doping"}, "ground_state": {"method": "r²SCAN", "program": "our DFT code", "energy_above_hull_meV_per_atom": 0, "magnetic_order": "none"}, "notes_on_the_results": {"notes": ["Aligned by the mean electrostatic potential, HSE06's valence-band top lies 0.44 eV below r²SCAN's, and its conduction-band bottom 0.21 eV above r²SCAN's, whose gap is 4.16 eV with the supercell's settings. The chemical potentials are bounded by the crystal's competing phases, calculated in our DFT code with r²SCAN at 0 K. Any lower form of its own formula is ignored.", "p-type limit: not settled, since the atoms didn't settle around one form of Al on S (5+), which might pin first. The structures that did settle put it at 0.17 eV or more, counted from the valence-band top into the gap. With the Fermi level at that value, interstitial Al (3+) and interstitial Sr (2+) cost nothing. This is with chemical potentials, counted from the elements at 0 K, of −5.65 eV for Sr, −3.13 eV for Al and 0.00 eV for S, in equilibrium with elemental S.", "In that growth, with the Fermi level at the valence-band top, the formation energies, in the order in which the donors would pin it, are −0.52 eV for interstitial Al (3+), −0.35 eV for interstitial Sr (2+), −0.28 eV for the S vacancy (2+), 0.42 eV for S on Al (2+, spin 1/2), 0.90 eV for S on Al (3+), 0.66 eV for Al on Sr (2+, spin 1/2), 1.43 eV for Sr on S (4+), 2.21 eV for Al on S (5+), 1.98 eV for S on Sr (4+), 1.09 eV for S on Sr (2+), 1.10 eV for interstitial Al (2+, spin 1/2), 1.80 eV for S on Sr (3+, spin 1/2), 2.64 eV for Al on S (4+, spin 1/2), 2.33 eV for Al on S (3+), 2.35 eV for Sr on S (3+, spin 1/2), 0.79 eV for Al on Sr (+), 0.97 eV for S on Al (+), 1.47 eV for S on Sr (+, spin 1/2), 3.81 eV for Sr on S (2+), 4.31 eV for Al on S (2+, spin 1/2), 2.72 eV for the S vacancy (+, spin 1/2), 3.23 eV for interstitial Sr (+, spin 1/2), 6.02 eV for Al on S (+) and 6.90 eV for Sr on S (+, spin 1/2). Where a defect costs more at a greater charge, by these energies it never takes that charge with the Fermi level in the gap. Interstitial Al (3+) has 4 S at 2.28 Å, and 2 S atoms have moved 0.8 to 0.9 Å towards it.", "n-type limit: 0.71 eV, counted from the conduction-band bottom into the gap. With the Fermi level there, the Sr vacancy (2−) costs nothing. This is in the growth that favours n-type doping most, with chemical potentials, counted from the elements at 0 K, of −2.60 eV for Sr, 0.00 eV for Al and −2.33 eV for S, in equilibrium with elemental Al and solid SrS from the Materials Project.", "In that growth, with the Fermi level at the conduction-band bottom, the formation energies, in the order in which the acceptors would pin it, are −1.42 eV for the Sr vacancy (2−), −1.09 eV for interstitial S (2−), −1.24 eV for the Al vacancy (3−), −0.78 eV for S on Sr (4−), 0.95 eV for S on Sr (3−, spin 1/2), 0.69 eV for the S vacancy (2−), 1.15 eV for the S vacancy (3−, spin 1/2), 1.31 eV for Al on S (3−), 0.96 eV for the Al vacancy (2−, spin 1/2), 2.21 eV for Al on S (4−, spin 1/2), 1.35 eV for Al on S (2−, spin 1/2), 1.82 eV for S on Sr (2−), 0.92 eV for the S vacancy (−, spin 1/2), 6.88 eV for Sr on S (5−, spin 1/2), 5.74 eV for Sr on S (4−, spin 1), 1.55 eV for interstitial S (−, spin 1/2), 5.06 eV for Sr on S (3−, spin 1/2), 2.24 eV for the Sr vacancy (−, spin 1/2), 2.45 eV for Al on S (−), 5.21 eV for Sr on S (2−), 4.73 eV for S on Sr (−, spin 1/2) and 5.74 eV for Sr on S (−, spin 1/2). Where a defect costs more at a greater charge, by these energies it never takes that charge with the Fermi level in the gap. For a lower form of Sr on S (4−, spin 1) there is only a rough estimate from PBEsol, by which it would pin the Fermi level later. Around the Sr vacancy (2−), its 8 nearest S (at first 3.14 Å away) move about 0.05 Å outwards.", "HSE06 often falls short in a gap this wide. DD-RSH-CAM, a hybrid whose exact exchange follows the crystal's screening in r²SCAN, puts the band edges 5.7 eV apart, by our DFT code and without spin–orbit coupling. With its edges in place of HSE06's, the same defects would give an n-type limit of 1.10 eV. In our tests on four oxides and nitrides, published n-type limits lay within about 0.2 eV of DD-RSH-CAM's, and three p-type ones between the two hybrids'.", "Interstitial S (3−) is left out, since it doesn't hold that charge here, and gives electrons to the conduction band or to distant atoms. Whether a defect holds a charge was tested only in PBEsol or r²SCAN, so a state that is left out might be held with the Fermi level between r²SCAN's band edge and HSE06's. A hole or an electron in a wide orbital that is made of a band's own states is taken to move with that band's edge from r²SCAN to HSE06. The formation energies above include that change, which is 0.44 eV for S on Sr (3+, spin 1/2)."]}, "run_times": {"this_property": ["Our DFT code, r²SCAN single point (56 atoms, 2×2×2 k-mesh): 31 s on 4 vCPUs (AMD EPYC).", "Our DFT code, HSE06 single point with band energies (56 atoms, 4 k-points, bands at 1 k-point): 3.6 min on 32 vCPUs (AMD EPYC).", "Our DFT code, r²SCAN single point with band energies (56 atoms, 3×3×3 k-mesh, bands at 4 k-points): 23 s on 16 vCPUs (AMD EPYC).", "Our DFT code, r²SCAN DFPT Γ-point phonons, permittivity and Born charges with their ground state (56 atoms, 2×2×2 k-mesh, further k-points of its own for the field's response): 3.5 min on 16 vCPUs (AMD EPYC).", "pydefect, finite-size charge corrections, 187 runs: 1 to 3 s each on 4 vCPUs, summing to 6.4 min.", "Our DFT code, r²SCAN DFPT permittivity and Born charges with their ground state (56 atoms, 2×2×2 k-mesh, further k-points of its own for the field's response): 71 s on 16 vCPUs (AMD EPYC).", "Our DFT code, RPA@r²SCAN dielectric matrix at one q-point with its ground state (56 atoms, 1 k-point, 5,489 empty bands, 100 eV screening cutoff): 5.8 min on 16 vCPUs (AMD EPYC).", "Our DFT code, DD-RSH-CAM single point (56 atoms, 4 k-points): 3.7 min on 32 vCPUs (AMD EPYC).", "Our DFT code, DD-RSH-CAM's screened stand-in single point with band energies (56 atoms, 4 k-points, bands at 1 k-point): 6.2 min on 32 vCPUs (AMD EPYC).", "Its runs, timed or not, include those on the perfect crystal, and any on an element, but not those behind its hull of competing phases."]}}